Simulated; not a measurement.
{"formula": "Mg2Mn3VS8", "space_group": "C2/m", "property": "refractive index and optical absorption", "method": {"name": "r²SCAN by independent particles, moved to HSE06's gap, without excitons, local fields, phonons or spin–orbit coupling", "program": "dft", "known_error": "We have no test on magnets, and in our tests on 54 other crystals with direct gaps over 1.2 eV, it missed the refractive index measured below the gap by 3% on average."}, "notes": ["HSE06 can open a false gap in a magnetic chalcogenide, pnictide or intermetallic compound of V, Cr, Fe, Co or Ni that is really a metal, or make a real gap far too wide: in one of our tests three times the measured one.", "The onsets share the error of HSE06's gap. In our tests on 44 magnetic insulators of 3d metals, HSE06 missed the measured gap, mostly an edge of absorption, by 0.7 eV on average, and was usually too wide.", "Coordinates of k are in the reciprocal axes of the conventional cell.", "The remaining notes are on the crystal's structure and ground state.", "r²SCAN can choose the wrong magnetic order, or give one to a crystal that really has none."], "caution": "Some of these results are doubtful; see the notes after them.", "structure": {"cell": {"a": 13.082, "b": 7.029, "c": 6.986, "beta": 122.07}, "sites": [["Mg", "4i", 0.3711, 0, 0.1139], ["Mn", "2a", 0, 0, 0], ["Mn", "4f", 0.25, 0.25, 0.5], ["V", "2c", 0, 0, 0.5], ["S", "4i", 0.2237, 0, 0.7061], ["S", "4i", 0.2413, 0, 0.2664], ["S", "8j", 0.0093, 0.2322, 0.253]], "relaxed_in": "r²SCAN", "starting_structure": "a calculated one from the Materials Project"}, "values": {"refractive_index_at_long_wavelengths": 3.18, "electronic_permittivity": 10.1, "refractive_index_at_589_nm": 2.3, "refractive_index_at_589_nm_by_polarisation": {"nearly perpendicular to the bc plane": 1.5, "along b": 2.38, "at 7° from c": 2.85}, "birefringence_at_long_wavelengths": 0.128, "birefringence_at_589_nm": 1.35, "abbe_number": null, "onset_of_direct_absorption_at_1_per_μm_eV": 0.96, "onset_above_band_gap_eV": 0.21, "onset_of_direct_absorption_at_10_per_μm_eV": 1.24, "direct_absorption_at_589_nm_per_μm": 22, "efficiency_of_an_ideal_solar_cell_0.5_μm_thick_by_direct_absorption_percent": 21.6}, "ground_state": {"method": "r²SCAN", "program": "dft", "energy_above_hull_meV_per_atom": 54, "magnetic_order": "ferrimagnetic"}, "notes_on_the_results": {"notes": ["Every transition is moved up by 0.76 eV, which makes the least direct gap 0.96 eV, as in HSE06. The band gap in HSE06 is 0.75 eV, and without phonons nothing is absorbed between the two.", "The transition across r²SCAN's least direct gap, at a point near k = (0.03, 0.47, −0.47), is weak: its Kane energy 2|p|²/m is 0.12 eV, as a mean over polarisations. The first transition at that point whose mean Kane energy is 1 eV or more lies 2.34 eV higher.", "Some polarisation reaches 1 per μm at 0.96 eV, and at 1.07 eV all of them do, a spread of 0.11 eV. The first polarisation lies at 45° from a and the last at 19° from c, 84° apart.", "Up to 8 eV, the mean ε₂, smoothed by 0.1 eV, has peaks of 8.0 at 1.8 eV and 7.5 at 5.0 eV.", "Light of 589 nm lies above the direct gap, so the index there is the real part of a complex one, which we haven't tested and which can change fast with the wavelength. The mean index doesn't rise from 656 nm to 486, where it is 2.94 and 2.94, so it has no Abbe number.", "Sunlight (AM1.5G) offers 57.4 mA/cm² above the band gap of 0.75 eV, of which a film 500 nm thick on a mirror, with no reflection at its front, absorbs 49.8 by direct transitions. With only the radiative loss of a perfect absorber with that gap, a film's efficiency would be 21.6%. That is as uncertain as the absorption near the edge.", "The shift exceeds the gap that it corrects, so the strength of the absorption near the edge is uncertain. Where that absorption is strong, the index is uncertain too, even at long wavelengths. In a magnet one shift for all transitions is crude, and those within an ion's own shell, which colour many such crystals, are missing.", "The remaining notes are on the crystal's structure and ground state.", "The crystal's relaxation began in space group R-3m with 14 atoms in the primitive cell, and didn't keep that symmetry.", "Against the structure on which the magnetic orders were first compared, the lowest one's relaxation strains the crystal by up to 7.6% and shifts atoms by up to 0.14 Å.", "Calculated moments can open a gap as narrow as this crystal's in one that is really a metal, as r²SCAN's do in TaSe₂, though a real gap may also be wider."]}, "run_times": {"this_property": ["HSE06 single point with band energies, 5 runs (14 atoms, 3×3×3 k-mesh, spin-polarised): from 46 s (bands at 9 k-points) to 56 s (bands at 15 k-points) on 16 vCPUs (AMD EPYC), summing to 4.3 min.", "PBEsol+U single point, 2 runs (14 atoms, 12 k-points, spin-polarised): 8 to 9 s each on 4 vCPUs (AMD EPYC).", "PBEsol+U search for the lowest filling of the orbitals (14 atoms, 12 k-points, spin-polarised, light settings): 35 s on 4 vCPUs (AMD EPYC).", "r²SCAN single point with independent-particle optics (14 atoms, 144 k-points, 36-point k-mesh for the optics, 140 bands, k·p interpolation between the k-points, spin-polarised): 41 s on 16 vCPUs (AMD EPYC).", "r²SCAN single point with independent-particle optics (14 atoms, 144 k-points, 1 k-point for the optics, 38 empty bands, spin-polarised): 45 s on 16 vCPUs (AMD EPYC).", "Together these used 95 vCPU-minutes."]}}